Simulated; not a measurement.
{"material": "amorphous C₉₅H₅ at 3.254 g/cm³", "family": "covalent amorphous films", "design": {"base": "C", "second": "H", "second_percent": 5, "third": null, "third_percent": 0, "fourth": null, "fourth_percent": 0, "packing": 96}, "nominal_atomic_percent": {"C": 95.0, "H": 5.0}, "method": "One cell of this glass, which learned potentials quenched from the melt and DFT then relaxed. One cell's values scatter about the glass's. Springs hindered gas molecules from forming while it was hot, and where there is Si they also hinder any O from bonding to C or H. The density is an input. So fast a quench leaves far more dangling bonds than a real film has, and the composition may really crystallise or unmix. VASP then calculated the cells in r²SCAN+rVV10 at one k-point, without spin. A cell counts as relaxed if no force is over 0.15 eV/Å. A learned potential proposes how the ions follow a strain or a field, and directions in which it slides are pinned. That can leave one cell's modulus a fifth too high. The moduli are Voigt's averages, an upper bound. Neighbours are counted within 0.4 Å of the sum of their covalent radii but not across four-membered rings, and their means are over the atoms other than hydrogen. The mean bond length averages each kind of bond's median, and leaves out bonds to hydrogen. The formation energy is from the elements' crystals and molecules, whose runs had their own cutoff and k-meshes, with no correction. The electrons' responses are plain r²SCAN's. The spectrum is of independent electrons on a finer mesh, with the empty bands raised by HSE06's shift. The index is at 633 nm, from ε∞ in a finite field, with that spectrum's dispersion. A defect's absorption can pull a cell's index below √ε∞.", "check_against_measurements": {"summary": "Against measurements on deposited films, at their measured densities, this method's mean error, and its root-mean-square error in a change, were: Young's modulus 15% high and 31% (9 cases, and 4 with no value); index 31% high and 76% (10 cases, and 7 with no value); dielectric constant κ 4% low and 23% (13 cases, and 1 with no value). Over amorphous materials of all sorts, they were 1% high and 2% for 50 bond lengths, and 1% high and 13% for 53 coordination numbers. The index did no better than predicting no change. No formation energy or thermal conductivity was compared.", "properties": {"Young's modulus": {"bar": "missed, with an error in a change of 31%, against a bar of 22% and 143% for predicting no change", "least_change_taken_as_resolved": "37%"}, "dielectric constant κ": {"bar": "missed, with an error in a change of 23%, against a bar of 15% and 40% for predicting no change", "least_change_taken_as_resolved": "27%"}, "mean bond length": {"bar": "missed, with an error in a change of 2.7% among films, against a bar of 2% and 22% for predicting no change", "least_change_taken_as_resolved": "4%"}, "mean coordination number": {"bar": "missed, with an error in a change of 13% (15% among films), against a bar of 10% and 69% for predicting no change", "least_change_taken_as_resolved": "17%"}}, "failed": {"refractive index": "an error in a change of 76%, against a bar of 3.5% and 18% for predicting no change"}}, "atoms_in_the_cell": {"C": 99, "H": 6}, "density_g_per_cm3": 3.254, "youngs_modulus_gpa": 831.671, "mean_coordination": 3.879, "mean_bond_length_angstrom": 1.527, "formation_energy_ev_per_atom": 0.548, "pressure_gpa": 15.74, "bulk_modulus_gpa": 406.305, "shear_modulus_gpa": 358.835, "hse06_gap_between_levels_at_gamma_ev": 0.464, "failures": ["It gave no response to a field. Its gap in r²SCAN is under 0.25 eV, which is too narrow for a finite field."], "structure_from_the_learned_potential": {"cubic_cell_side_angstrom": 8.48, "positions_angstrom": {"C": [[3.919, 5.151, 1.408], [1.636, 1.81, 0.491], [1.102, 6.327, 8.165], [6.194, 0.578, 6.356], [2.415, 2.496, 2.935], [1.699, 0.42, 6.836], [0.627, 4.053, 3.125], [4.139, 0.965, 3.985], [7.293, 4.914, 6.054], [5.554, 5.291, 7.905], [3.5, 7.095, 6.752], [8.076, 0.574, 8.234], [1.821, 7.624, 0.09], [8.175, 0.559, 5.713], [4.291, 4.819, 8.468], [8.032, 2.077, 2.072], [2.716, 1.67, 1.692], [2.786, 4.773, 3.748], [1.414, 3.913, 5.411], [6.193, 2.097, 4.281], [0.342, 8.362, 3.199], [0.507, 4.661, 4.437], [8.329, 4.822, 2.158], [7.613, 6.4, 5.835], [6.653, 5.208, 3.896], [1.365, 1.942, 3.932], [5.97, 0.546, 0.876], [5.369, 1.595, 1.945], [3.381, 7.144, 3.987], [4.891, 6.933, 6.341], [5.793, 1.848, 5.64], [2.523, 7.453, 1.362], [3.063, 0.158, 2.039], [6.818, 4.941, 2.466], [1.564, 4.834, 0.423], [4.091, 2.314, 1.265], [2.128, 3.991, 2.733], [1.871, 6.324, 2.168], [5.42, 8.111, 5.548], [0.219, 6.305, 2.162], [2.817, 5.937, 6.647], [4.455, 0.904, 5.345], [7.633, 2.783, 6.907], [6.002, 3.005, 6.655], [1.064, 0.456, 8.255], [2.303, 6.162, 3.632], [0.253, 4.225, 0.846], [6.396, 1.939, 0.245], [2.271, 1.777, 6.49], [0.272, 2.61, 0.794], [7.783, 2.041, 8.209], [1.459, 0.416, 4.061], [2.454, 2.515, 7.869], [1.081, 4.438, 6.735], [6.073, 3.907, 1.579], [3.326, 4.647, 7.434], [3.924, 0.604, 7.785], [5.39, 2.43, 7.835], [8.272, 2.106, 5.691], [6.368, 6.042, 1.539], [5.241, 1.534, 3.376], [5.888, 4.629, 6.523], [6.526, 2.499, 1.633], [5.687, 6.859, 7.605], [8.079, 6.372, 8.282], [7.423, 0.066, 6.972], [8.132, 0.582, 2.23], [0.931, 6.159, 4.376], [8.442, 6.923, 3.495], [1.379, 5.932, 6.761], [2.411, 5.024, 1.593], [2.091, 3.998, 7.772], [4.966, 8.142, 0.104], [4.571, 3.822, 1.325], [3.991, 2.062, 8.279], [0.692, 6.752, 5.706], [7.524, 4.321, 4.727], [5.19, 5.316, 4.212], [3.593, 4.887, 6.016], [4.926, 5.414, 5.675], [1.004, 8.33, 5.611], [4.081, 7.592, 1.281], [4.815, 6.422, 1.978], [1.28, 2.439, 5.405], [7.123, 6.632, 4.315], [3.608, 1.154, 6.368], [6.459, 4.91, 0.467], [7.623, 6.908, 1.148], [8.106, 4.219, 7.051], [2.881, 4.126, 5.019], [7.531, 2.758, 4.43], [7.407, 8.421, 1.098], [3.049, 0.058, 3.52], [0.092, 2.65, 3.331], [7.8, 4.85, 8.375], [4.772, 6.622, 3.534], [7.2, 7.058, 7.153], [5.915, 7.531, 4.134], [2.805, 8.099, 7.496]], "H": [[3.357, 7.238, 5.078], [6.185, 8.318, 3.458], [3.376, 3.162, 4.931], [3.363, 2.509, 3.433], [7.615, 0.297, 4.829], [4.705, 4.44, 3.786]]}}, "structure_relaxed_by_dft": {"cubic_cell_side_angstrom": 8.48, "positions_angstrom": {"C": [[3.924, 5.168, 1.428], [1.644, 1.805, 0.477], [1.117, 6.325, 8.15], [6.097, 0.701, 6.427], [2.399, 2.491, 2.913], [1.711, 0.434, 6.819], [0.624, 4.05, 3.127], [4.073, 0.9, 3.955], [7.319, 4.935, 6.075], [5.566, 5.298, 7.917], [3.508, 7.088, 6.733], [8.085, 0.574, 8.245], [1.839, 7.62, 0.058], [8.153, 0.571, 5.733], [4.307, 4.789, 0.011], [8.024, 2.08, 2.085], [2.709, 1.663, 1.668], [2.81, 4.758, 3.722], [1.431, 3.914, 5.402], [6.078, 2.157, 4.335], [0.328, 8.362, 3.207], [0.513, 4.664, 4.44], [8.325, 4.824, 2.162], [7.633, 6.417, 5.844], [6.661, 5.219, 3.91], [1.351, 1.943, 3.926], [5.983, 0.538, 0.893], [5.356, 1.591, 1.972], [3.361, 7.126, 3.947], [4.906, 6.928, 6.341], [5.865, 1.966, 5.722], [2.511, 7.44, 1.338], [3.037, 0.15, 2.002], [6.819, 4.941, 2.474], [1.568, 4.842, 0.409], [4.095, 2.297, 1.25], [2.104, 3.983, 2.712], [1.859, 6.32, 2.154], [5.389, 8.132, 5.532], [0.221, 6.305, 2.159], [2.835, 5.917, 6.652], [4.275, 0.596, 5.28], [7.68, 2.807, 6.949], [6.079, 3.064, 6.703], [1.073, 0.456, 8.243], [2.294, 6.146, 3.618], [0.263, 4.23, 0.851], [6.414, 1.915, 0.283], [2.281, 1.783, 6.462], [0.281, 2.614, 0.81], [7.803, 2.041, 8.24], [1.443, 0.408, 4.057], [2.466, 2.508, 7.847], [1.103, 4.442, 6.728], [6.081, 3.913, 1.579], [3.339, 4.656, 7.435], [3.957, 0.588, 7.743], [5.422, 2.344, 7.808], [8.279, 2.119, 5.709], [6.381, 6.044, 1.537], [5.187, 1.501, 3.416], [5.918, 4.644, 6.554], [6.516, 2.498, 1.647], [5.691, 6.856, 7.612], [8.094, 6.388, 8.284], [7.393, 0.107, 6.978], [8.133, 0.586, 2.238], [0.939, 6.159, 4.369], [8.44, 6.922, 3.498], [1.397, 5.937, 6.746], [2.406, 5.018, 1.587], [2.105, 3.99, 7.764], [4.98, 8.129, 0.107], [4.569, 3.84, 1.28], [4.007, 2.038, 8.261], [0.695, 6.754, 5.702], [7.532, 4.337, 4.745], [5.202, 5.314, 4.222], [3.61, 4.868, 6.009], [4.946, 5.411, 5.688], [0.99, 8.338, 5.603], [4.07, 7.597, 1.286], [4.821, 6.425, 1.981], [1.288, 2.439, 5.398], [7.129, 6.64, 4.326], [3.647, 1.143, 6.295], [6.479, 4.919, 0.473], [7.644, 6.914, 1.154], [8.142, 4.231, 7.064], [2.903, 4.109, 5.008], [7.498, 2.795, 4.461], [7.426, 8.423, 1.1], [2.988, 0.03, 3.465], [0.064, 2.655, 3.348], [7.818, 4.867, 8.378], [4.778, 6.625, 3.537], [7.197, 7.083, 7.154], [5.926, 7.544, 4.152], [2.816, 8.102, 7.476]], "H": [[3.334, 7.232, 5.027], [6.205, 8.324, 3.464], [3.395, 3.142, 4.918], [3.344, 2.503, 3.409], [7.553, 0.322, 4.865], [4.692, 4.444, 3.794]]}}, "run_times": ["melt and quenches on learned NEPs in LAMMPS, and an anneal on PET-MAD-S 1.6, 6 runs (101 to 106 atoms): 6,155 to 6,632 s each on 4 vCPUs (AMD EPYC).", "r²SCAN+rVV10 relaxation in VASP, 6 runs (101 to 106 atoms): 161 to 1,850 s each on 16 vCPUs (AMD EPYC, Intel Xeon).", "r²SCAN response to a field in VASP, with no result, 3 runs: 66 to 185 s each on 16 vCPUs (AMD EPYC, Intel Xeon).", "r²SCAN+rVV10 elastic constants in VASP, 6 runs (101 to 106 atoms): 411 to 1,973 s each on 16 vCPUs (AMD EPYC, Intel Xeon).", "HSE06 levels in VASP, 4 runs (101 to 106 atoms): 52 to 277 s each on 16 vCPUs (AMD EPYC).", "r²SCAN optical spectrum in VASP, 4 runs (101 to 106 atoms): 226 to 703 s each on 16 vCPUs (AMD EPYC).", "r²SCAN response to a field in VASP (102 atoms): 1,029 s on 16 vCPUs (Intel Xeon).", "r²SCAN+rVV10 force constants in VASP (102 atoms): 640 s on 16 vCPUs (AMD EPYC)."]}